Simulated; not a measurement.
{"material": "NbB₂ on ZnSe(001)", "family": "semiconductors under one contact", "design": {"semiconductor": "ZnSe", "face": "(001)", "contact": "NbB2"}, "name": "NbB₂ on ZnSe(001)", "semiconductor": "ZnSe", "semiconductor_face": "(001)", "contact": "NbB2", "contact_structure": "AlB₂ type", "contact_space_group": "P6/mmm", "spin": "none, so any magnetic order is left out", "terminating_element": null, "segregated_element": null, "method": "Periodic cells of alternating semiconductor and contact, each with two interfaces and its own orientation of the contact, which takes the strain. The learned potential PET-MAD chose each cell's endings and arrangement. Our DFT code then relaxed all but the semiconductor's middle in r²SCAN (PAW, 480 eV). A barrier joins r²SCAN's Fermi level to the bulk's HSE06 band edges through the electrostatic potential in that middle, with spin–orbit coupling in the valence edge. It and the interface energy are means of the cell's two interfaces. The interface energy is against the bulk semiconductor and the strained contact, whose strain energy is the learned potential's, at the chemical potentials given, which are in the middle of any range that is left free, and against the pure element for any added atoms. That with no reservoir has each cell at the potentials that favour it least, of those that the two crystals allow. A relaxation has settled once its forces are under 0.12 eV/Å and the next step promises under 0.03 eV, or once they are under 0.35 eV/Å and two steps have gained under 0.03 eV.", "check_against_measurements": {"summary": "The calculated electron barriers were compared with 84 published values, for cleanly laid metals and a few silicides on 16 semiconductors, and their difference between two semiconductors under one contact was 0.42 eV off (root mean square), or 0.38 eV without two partly finished cases. Diamond, SiC, GaN and ZnO were then set aside, as their barriers had been 0.6 to 1.2 eV off in separate checks of changing the contact, and on the other eleven it was 0.30 eV off, against 0.58 eV for predicting none, with barriers that were 0.16 eV too low on average, and nearly 0.4 eV on ZnS, ZnTe and CdTe. The difference between two contacts on one III–V crystal was worse than predicting none, and so was that between two nitrides or other such compounds on Si or Ge. On Ge, counting a later comparison, six of the seven contacts that were calculated under 0.35 eV measure 0.49 to 0.60. The ordered alloys, InAs, GaSb, AlSb, AlP, BP, BAs, BeTe, CdSe, the polar faces of CdS, compound contacts on any of these but Si and Ge, hole barriers, interface energies and the effect of changing the face are unchecked.", "properties": {"electron barrier": {"bar": "missed, with an error in a change of 0.42 eV, against a bar of 0.40 and 1.50 for predicting no change, once two partly finished cases are counted", "least_change_taken_as_resolved": "0.45 eV"}}, "failed": {"a barrier's change between two contacts on one III–V crystal": "an error in a change of 0.22 eV, against a bar of 0.40 and 0.17 for predicting no change", "a barrier's change between two nitrides or other such compounds on Si or Ge": "an error in a change of 0.36 eV, against a bar of 0.40 and 0.26 for predicting no change"}}, "notes": ["every interface is clean and at 0 K; the search lets the outer 3 to 4 Å of each crystal mix, which for a reactive metal can take up most or all of the contact, as that may be only 11 Å thick", "the search is short and can miss the lowest arrangement, and the barriers have no image lowering or band bending", "the k-mesh is shifted to leave out the zone's centre, so states at a band's very edge aren't sampled; a negative barrier means that the Fermi level lies in the band, and its size is rough", "VASP supplied the band edges' small steps from the k-mesh to the true extrema, and the spin–orbit shift"], "caution": "Some of these results are doubtful; see the notes after them.", "electron_barrier_eV": 1.16, "hole_barrier_eV": 1.13, "hse06_band_gap_eV": 2.29, "interface_energy_J_per_m2": 1.16, "interface_energy_with_no_reservoir_J_per_m2": 2.84, "values_are": "means over the cells", "cells_without_a_result": 0, "barrier_standard_error_eV": 0.39, "barrier_standard_error_is": "from these cells' scatter", "chemical_potentials_against_the_elements_eV": {"Zn": -0.85, "Se": -0.85, "Nb": -1.13, "B": -0.57}, "cells": [{"contact_face": "(0001)", "contact_strains_percent": [5.5, 1.5], "area_angstrom2": 80.3, "formula": "B72Nb45Se48Zn40", "electron_barrier_eV": 0.77, "hole_barrier_eV": 1.52, "interface_energy_J_per_m2": 0.88, "rough_electron_barriers_at_the_semiconductors_upper_and_lower_faces_from_the_field_in_its_middle_eV": [1.02, 0.52], "k_mesh": [6, 2, 1], "largest_force_eV_per_angstrom": 0.118, "relaxation_settled": true, "thickest_mixed_layer_angstrom": 0.0, "contact_atoms": 117, "contact_atoms_over_3.6_angstrom_from_the_semiconductors": 86, "structure_from_the_learned_potential": {"lattice_angstrom": [[4.007, 4.007, 0.0], [-12.022, 8.015, 0.0], [0.22, -0.782, 39.659]], "species": ["Nb", "Nb", "Nb", "Nb", "Nb", "Nb", "Nb", "Nb", "Nb", "B", "B", "B", "B", "B", "B", "B", "B", "B", "B", "B", "B", "B", "B", "B", "B", "B", "B", "Nb", "Nb", "Nb", "Nb", "Nb", "Nb", "Nb", "Nb", "Nb", "Se", "Se", "Se", "Se", "Se", "Se", "Se", "Zn", "Zn", "Zn", "Zn", "Zn", "Se", "Se", "Se", "Se", "Se", "Zn", "Zn", "Zn", "Zn", "Zn", "Se", "Se", "Se", "Se", "Se", "Zn", "Zn", "Zn", "Zn", "Zn", "Se", "Se", "Se", "Se", "Se", "Zn", "Zn", "Zn", "Zn", "Zn", "Se", "Se", "Se", "Se", "Se", "Zn", "Zn", "Zn", "Zn", "Zn", "Se", "Se", "Se", "Se", "Se", "Zn", "Zn", "Zn", "Zn", "Zn", "Se", "Se", "Se", "Se", "Se", "Zn", "Zn", "Zn", "Zn", "Zn", "Se", "Se", "Se", "Se", "Se", "Zn", "Zn", "Zn", "Zn", "Zn", "Se", "Se", "Se", "Se", "Se", "Se", "Nb", "Nb", "Nb", "Nb", "Nb", "Nb", "Nb", "Nb", "Nb", "B", "B", "B", "B", "B", "B", "B", "B", "B", "B", "B", "B", "B", "B", "B", "B", "B", "B", "Nb", "Nb", "Nb", "Nb", "Nb", "Nb", "Nb", "Nb", "Nb", "B", "B", "B", "B", "B", "B", "B", "B", "B", "B", "B", "B", "B", "B", "B", "B", "B", "B", "Nb", "Nb", "Nb", "Nb", "Nb", "Nb", "Nb", "Nb", "Nb", "B", "B", "B", "B", "B", "B", "B", "B", "B", "B", "B", "B", "B", "B", "B", "B", "B", "B"], "cartesian_positions_angstrom": [[1.613, 2.515, -16.693], [-7.289, 11.419, -16.692], [-8.176, 8.306, -16.679], [-1.504, 1.63, -16.677], [-5.054, 9.2, -16.656], [-0.611, 4.752, -16.652], [-5.94, 6.087, -16.633], [-3.723, 3.868, -16.629], [-2.827, 6.98, -16.624], [-9.978, 8.744, -15.086], [2.952, 3.832, -15.082], [0.285, 1.174, -15.077], [-8.621, 10.091, -15.075], [-0.176, 2.942, -15.065], [1.182, 4.297, -15.058], [-6.86, 9.635, -15.057], [-9.513, 6.98, -15.052], [0.725, 6.075, -15.033], [-7.739, 6.531, -15.032], [-5.501, 4.308, -15.005], [-6.392, 7.877, -15.017], [-1.94, 3.415, -15.014], [-2.373, 5.197, -14.995], [-4.612, 7.441, -14.997], [-3.27, 8.768, -14.983], [-1.04, 6.54, -14.977], [-4.153, 5.658, -14.962], [1.623, 2.488, -13.56], [-1.467, 1.6, -13.548], [-8.211, 8.34, -13.539], [-7.298, 11.428, -13.538], [-0.562, 4.709, -13.492], [-5.088, 9.248, -13.481], [-5.965, 6.117, -13.444], [-3.7, 3.863, -13.42], [-2.81, 7.006, -13.397], [-6.481, 7.978, -11.707], [-1.849, 3.315, -11.696], [-8.622, 10.137, -11.673], [0.324, 1.184, -11.674], [-0.909, 6.436, -11.622], [-7.362, 4.884, -11.606], [-4.134, 5.671, -11.54], [1.356, 4.057, -11.366], [-9.695, 7.209, -11.217], [-2.337, 6.122, -9.659], [-6.015, 6.072, -9.607], [-1.982, 2.273, -9.422], [1.87, 4.033, -8.877], [-9.895, 8.036, -8.846], [-5.949, 8.144, -8.49], [-2.07, 8.055, -8.294], [-2.069, 4.239, -8.204], [-11.763, 7.88, -7.339], [-8.038, 7.993, -7.253], [0.133, 3.983, -7.069], [-4.164, 8.07, -6.932], [-4.11, 4.009, -6.865], [0.018, 1.913, -5.807], [-8.022, 6.091, -5.644], [-8.036, 10.017, -5.768], [0.025, 5.958, -5.638], [-4.016, 6.043, -5.592], [-6.011, 10.018, -4.25], [-2.004, 6.011, -4.25], [-6.011, 6.011, -4.25], [2.004, 2.004, -4.25], [-2.004, 2.004, -4.25], [-10.018, 8.014, -2.834], [-2.004, 8.014, -2.834], [-6.011, 8.014, -2.834], [2.004, 4.007, -2.834], [-2.004, 4.007, -2.834], [-4.007, 8.014, -1.417], [0.0, 4.007, -1.417], [-4.007, 4.007, -1.417], [-8.014, 8.014, -1.417], [0.0, 0.0, -1.417], [-8.014, 6.011, 0.0], [0.0, 6.011, 0.0], [-4.007, 6.011, 0.0], [-8.014, 10.018, 0.0], [0.0, 2.004, 0.0], [-2.004, 6.011, 1.417], [2.004, 2.004, 1.417], [-2.004, 2.004, 1.417], [-6.011, 6.011, 1.417], [-6.011, 10.018, 1.417], [-2.004, 8.014, 2.834], [2.004, 4.007, 2.834], [-2.004, 4.007, 2.834], [-6.011, 8.014, 2.834], [-10.018, 8.014, 2.834], [0.0, 4.007, 4.25], [-8.014, 8.014, 4.25], [0.0, 0.0, 4.25], [-4.007, 4.007, 4.25], [-4.007, 8.014, 4.25], [-0.034, 6.026, 5.653], [-8.01, 10.026, 5.671], [-0.044, 1.993, 5.685], [-3.918, 6.003, 5.671], [-7.984, 5.997, 5.682], [-5.992, 9.966, 7.064], [-5.908, 6.012, 7.033], [1.999, 2.107, 7.043], [-2.08, 2.073, 7.125], [-1.941, 5.921, 7.196], [-6.214, 7.967, 8.388], [1.659, 4.045, 8.403], [-5.82, 3.953, 8.611], [-9.952, 8.022, 8.612], [-2.147, 4.02, 8.634], [-0.197, 0.226, 9.168], [-4.068, 8.04, 9.236], [-2.168, 4.302, 11.029], [-5.211, 3.546, 11.045], [-9.666, 7.964, 11.065], [0.028, 2.152, 11.325], [-4.259, 6.474, 11.338], [-7.539, 5.729, 11.344], [0.768, 5.42, 11.35], [-8.819, 11.037, 11.415], [-6.68, 8.89, 11.428], [2.693, 4.872, 13.162], [-4.831, 8.387, 13.171], [-5.716, 5.288, 13.206], [-0.405, 3.979, 13.206], [-10.204, 9.75, 13.214], [-7.956, 7.516, 13.231], [-7.068, 10.64, 13.261], [-2.601, 6.166, 13.266], [-3.528, 3.083, 13.277], [0.035, 2.178, 14.739], [-8.868, 11.091, 14.74], [-7.517, 5.724, 14.743], [-4.399, 6.626, 14.751], [1.376, 3.511, 14.748], [-6.619, 8.846, 14.75], [0.936, 5.292, 14.751], [-6.18, 7.064, 14.755], [-8.396, 9.316, 14.756], [-3.047, 7.963, 14.758], [-9.746, 7.967, 14.76], [-11.532, 8.43, 14.758], [-1.734, 2.638, 14.763], [-5.274, 10.186, 14.765], [-2.171, 4.403, 14.775], [-1.289, 7.524, 14.774], [-0.818, 5.757, 14.774], [-3.934, 4.874, 14.774], [-10.189, 9.754, 16.381], [2.721, 4.856, 16.383], [-7.954, 7.521, 16.385], [-7.068, 10.642, 16.384], [-4.835, 8.409, 16.385], [-5.729, 5.3, 16.391], [-0.387, 3.964, 16.391], [-2.611, 6.193, 16.402], [-3.504, 3.076, 16.405], [-1.72, 2.634, 18.051], [1.395, 3.524, 18.044], [-3.945, 4.86, 18.057], [-0.83, 5.75, 18.056], [-6.17, 7.084, 18.047], [-3.053, 7.977, 18.053], [-8.401, 9.308, 18.038], [-5.281, 10.199, 18.042], [-11.518, 8.42, 18.04], [0.94, 5.296, 18.049], [0.048, 2.178, 18.041], [-1.284, 7.524, 18.057], [-2.175, 4.406, 18.056], [-7.517, 5.738, 18.044], [-4.4, 6.63, 18.051], [-9.745, 7.965, 18.038], [-6.626, 8.854, 18.039], [-8.857, 11.083, 18.038], [-3.506, 3.078, 19.706], [-0.39, 3.968, 19.696], [-5.728, 5.301, 19.702], [-2.612, 6.194, 19.708], [-7.954, 7.524, 19.687], [-4.836, 8.415, 19.693], [-10.187, 9.753, 19.683], [-7.067, 10.641, 19.684], [2.725, 4.858, 19.686], [-1.724, 2.638, 21.347], [1.391, 3.525, 21.332], [-3.943, 4.862, 21.363], [-0.83, 5.755, 21.36], [-6.166, 7.083, 21.345], [-3.05, 7.976, 21.358], [-8.4, 9.308, 21.323], [-5.279, 10.197, 21.33], [-11.519, 8.419, 21.323], [0.936, 5.301, 21.345], [0.046, 2.182, 21.331], [-1.282, 7.524, 21.36], [-2.177, 4.41, 21.356], [-7.512, 5.738, 21.343], [-4.395, 6.63, 21.356], [-9.745, 7.962, 21.32], [-6.624, 8.853, 21.329], [-8.858, 11.083, 21.322]]}, "structure_relaxed_in_r2scan": {"lattice_angstrom": [[4.007, 4.007, 0.0], [-12.022, 8.015, 0.0], [0.21, -0.793, 39.532]], "species": ["Nb", "Nb", "Nb", "Nb", "Nb", "Nb", "Nb", "Nb", "Nb", "B", "B", "B", "B", "B", "B", "B", "B", "B", "B", "B", "B", "B", "B", "B", "B", "B", "B", "Nb", "Nb", "Nb", "Nb", "Nb", "Nb", "Nb", "Nb", "Nb", "Se", "Se", "Se", "Se", "Se", "Se", "Se", "Zn", "Zn", "Zn", "Zn", "Zn", "Se", "Se", "Se", "Se", "Se", "Zn", "Zn", "Zn", "Zn", "Zn", "Se", "Se", "Se", "Se", "Se", "Zn", "Zn", "Zn", "Zn", "Zn", "Se", "Se", "Se", "Se", "Se", "Zn", "Zn", "Zn", "Zn", "Zn", "Se", "Se", "Se", "Se", "Se", "Zn", "Zn", "Zn", "Zn", "Zn", "Se", "Se", "Se", "Se", "Se", "Zn", "Zn", "Zn", "Zn", "Zn", "Se", "Se", "Se", "Se", "Se", "Zn", "Zn", "Zn", "Zn", "Zn", "Se", "Se", "Se", "Se", "Se", "Zn", "Zn", "Zn", "Zn", "Zn", "Se", "Se", "Se", "Se", "Se", "Se", "Nb", "Nb", "Nb", "Nb", "Nb", "Nb", "Nb", "Nb", "Nb", "B", "B", "B", "B", "B", "B", "B", "B", "B", "B", "B", "B", "B", "B", "B", "B", "B", "B", "Nb", "Nb", "Nb", "Nb", "Nb", "Nb", "Nb", "Nb", "Nb", "B", "B", "B", "B", "B", "B", "B", "B", "B", "B", "B", "B", "B", "B", "B", "B", "B", "B", "Nb", "Nb", "Nb", "Nb", "Nb", "Nb", "Nb", "Nb", "Nb", "B", "B", "B", "B", "B", "B", "B", "B", "B", "B", "B", "B", "B", "B", "B", "B", "B", "B"], "cartesian_positions_angstrom": [[1.611, 2.531, -16.695], [-7.274, 11.42, -16.693], [-8.174, 8.302, -16.691], [-1.503, 1.627, -16.686], [-5.061, 9.208, -16.652], [-0.614, 4.752, -16.642], [-5.924, 6.091, -16.622], [-3.72, 3.878, -16.62], [-2.824, 6.981, -16.606], [-9.987, 8.743, -15.069], [2.95, 3.828, -15.063], [0.287, 1.186, -15.086], [-8.608, 10.1, -15.081], [-0.181, 2.939, -15.046], [1.193, 4.313, -15.001], [-6.862, 9.635, -15.043], [-9.5, 6.996, -15.0], [0.72, 6.068, -15.009], [-7.748, 6.524, -15.018], [-5.492, 4.316, -14.987], [-6.379, 7.886, -15.028], [-1.934, 3.424, -15.012], [-2.374, 5.197, -14.979], [-4.613, 7.45, -14.99], [-3.262, 8.771, -14.974], [-1.035, 6.555, -14.966], [-4.148, 5.666, -14.928], [1.625, 2.467, -13.56], [-1.439, 1.629, -13.559], [-8.178, 8.373, -13.553], [-7.322, 11.433, -13.538], [-0.598, 4.719, -13.498], [-5.084, 9.213, -13.489], [-5.972, 6.138, -13.454], [-3.687, 3.871, -13.42], [-2.802, 7.021, -13.402], [-6.486, 7.973, -11.708], [-1.854, 3.322, -11.681], [-8.623, 10.136, -11.684], [0.313, 1.184, -11.678], [-0.905, 6.449, -11.625], [-7.36, 4.898, -11.613], [-4.128, 5.67, -11.491], [1.374, 4.078, -11.393], [-9.687, 7.238, -11.222], [-2.347, 6.093, -9.684], [-6.014, 6.028, -9.627], [-2.008, 2.272, -9.444], [1.881, 4.024, -8.88], [-9.892, 8.014, -8.842], [-5.953, 8.103, -8.493], [-2.079, 8.022, -8.291], [-2.07, 4.225, -8.185], [-11.777, 7.87, -7.351], [-8.038, 7.979, -7.26], [0.145, 3.972, -7.08], [-4.17, 8.057, -6.933], [-4.118, 3.993, -6.865], [0.022, 1.904, -5.798], [-8.025, 6.083, -5.636], [-8.033, 10.006, -5.764], [0.023, 5.944, -5.627], [-4.018, 6.031, -5.583], [-6.011, 10.018, -4.25], [-2.004, 6.011, -4.25], [-6.011, 6.011, -4.25], [2.004, 2.004, -4.25], [-2.004, 2.004, -4.25], [-10.018, 8.014, -2.834], [-2.004, 8.014, -2.834], [-6.011, 8.014, -2.834], [2.004, 4.007, -2.834], [-2.004, 4.007, -2.834], [-4.007, 8.014, -1.417], [0.0, 4.007, -1.417], [-4.007, 4.007, -1.417], [-8.014, 8.014, -1.417], [0.0, 0.0, -1.417], [-8.014, 6.011, 0.0], [0.0, 6.011, 0.0], [-4.007, 6.011, 0.0], [-8.014, 10.018, 0.0], [0.0, 2.004, 0.0], [-2.004, 6.011, 1.417], [2.004, 2.004, 1.417], [-2.004, 2.004, 1.417], [-6.011, 6.011, 1.417], [-6.011, 10.018, 1.417], [-2.004, 8.014, 2.834], [2.004, 4.007, 2.834], [-2.004, 4.007, 2.834], [-6.011, 8.014, 2.834], [-10.018, 8.014, 2.834], [0.0, 4.007, 4.25], [-8.014, 8.014, 4.25], [0.0, 0.0, 4.25], [-4.007, 4.007, 4.25], [-4.007, 8.014, 4.25], [-0.032, 6.027, 5.652], [-8.004, 10.024, 5.667], [-0.04, 1.995, 5.676], [-3.915, 6.002, 5.672], [-7.983, 5.999, 5.678], [-5.988, 9.97, 7.083], [-5.907, 6.006, 7.044], [1.999, 2.106, 7.046], [-2.074, 2.081, 7.138], [-1.934, 5.925, 7.227], [-6.204, 7.968, 8.396], [1.648, 4.047, 8.4], [-5.807, 3.952, 8.649], [-9.953, 8.024, 8.634], [-2.126, 4.015, 8.648], [-0.206, 0.18, 9.188], [-4.061, 8.013, 9.276], [-2.158, 4.256, 11.055], [-5.238, 3.547, 11.091], [-9.647, 7.96, 11.108], [0.026, 2.157, 11.355], [-4.244, 6.471, 11.346], [-7.543, 5.738, 11.374], [0.773, 5.435, 11.363], [-8.818, 11.057, 11.434], [-6.652, 8.901, 11.45], [2.691, 4.884, 13.181], [-4.826, 8.386, 13.192], [-5.725, 5.326, 13.238], [-0.369, 3.971, 13.24], [-10.203, 9.779, 13.239], [-7.921, 7.528, 13.256], [-7.092, 10.614, 13.295], [-2.624, 6.156, 13.307], [-3.523, 3.066, 13.314], [0.039, 2.178, 14.772], [-8.87, 11.088, 14.766], [-7.514, 5.729, 14.773], [-4.394, 6.626, 14.768], [1.382, 3.521, 14.772], [-6.62, 8.844, 14.78], [0.935, 5.297, 14.771], [-6.174, 7.067, 14.775], [-8.387, 9.329, 14.771], [-3.034, 7.968, 14.766], [-9.758, 7.954, 14.733], [-11.524, 8.441, 14.758], [-1.73, 2.648, 14.774], [-5.265, 10.195, 14.766], [-2.176, 4.391, 14.775], [-1.3, 7.517, 14.761], [-0.808, 5.77, 14.784], [-3.922, 4.887, 14.791], [-10.178, 9.748, 16.408], [2.701, 4.846, 16.414], [-7.957, 7.531, 16.416], [-7.062, 10.659, 16.425], [-4.848, 8.396, 16.418], [-5.732, 5.299, 16.422], [-0.389, 3.955, 16.427], [-2.598, 6.192, 16.449], [-3.507, 3.094, 16.45], [-1.713, 2.64, 18.023], [1.396, 3.523, 18.026], [-3.931, 4.871, 18.041], [-0.818, 5.757, 18.034], [-6.173, 7.081, 18.022], [-3.049, 7.984, 18.025], [-8.389, 9.319, 18.013], [-5.27, 10.204, 18.017], [-11.514, 8.43, 18.013], [0.934, 5.292, 18.018], [0.043, 2.176, 18.018], [-1.291, 7.514, 18.032], [-2.179, 4.399, 18.032], [-7.519, 5.732, 18.013], [-4.407, 6.622, 18.02], [-9.747, 7.96, 18.005], [-6.633, 8.845, 18.013], [-8.865, 11.073, 18.006], [-3.507, 3.076, 19.662], [-0.389, 3.968, 19.653], [-5.724, 5.295, 19.648], [-2.621, 6.194, 19.663], [-7.952, 7.52, 19.64], [-4.842, 8.407, 19.644], [-10.188, 9.758, 19.631], [-7.066, 10.636, 19.629], [2.721, 4.85, 19.637], [-1.722, 2.642, 21.276], [1.392, 3.526, 21.278], [-3.94, 4.867, 21.313], [-0.83, 5.757, 21.299], [-6.159, 7.083, 21.27], [-3.044, 7.976, 21.293], [-8.399, 9.308, 21.254], [-5.276, 10.198, 21.271], [-11.517, 8.424, 21.253], [0.92, 5.292, 21.278], [0.031, 2.166, 21.265], [-1.292, 7.512, 21.298], [-2.185, 4.401, 21.29], [-7.519, 5.721, 21.268], [-4.404, 6.617, 21.291], [-9.754, 7.96, 21.251], [-6.637, 8.836, 21.261], [-8.862, 11.07, 21.253]]}}, {"contact_face": "(0001)", "contact_strains_percent": [1.6, -5.1], "area_angstrom2": 96.3, "formula": "B96Nb59Se55Zn46", "electron_barrier_eV": 1.55, "hole_barrier_eV": 0.74, "interface_energy_J_per_m2": 1.44, "rough_electron_barriers_at_the_semiconductors_upper_and_lower_faces_from_the_field_in_its_middle_eV": [1.35, 1.75], "k_mesh": [4, 4, 1], "largest_force_eV_per_angstrom": 0.054, "relaxation_settled": true, "thickest_mixed_layer_angstrom": 0.0, "contact_atoms": 155, "contact_atoms_over_3.6_angstrom_from_the_semiconductors": 116, "structure_from_the_learned_potential": {"lattice_angstrom": [[4.007, 8.015, 0.0], [-8.015, 8.015, 0.0], [5.658, -0.108, 40.102]], "species": ["B", "B", "B", "B", "B", "B", "B", "B", "B", "B", "B", "B", "B", "B", "B", "B", "B", "B", "B", "B", "B", "B", "B", "B", "Nb", "Nb", "Nb", "Nb", "Nb", "Nb", "Nb", "Nb", "Nb", "Nb", "Nb", "Zn", "Se", "Se", "Se", "Se", "Se", "Se", "Se", "Zn", "Zn", "Zn", "Zn", "Se", "Se", "Se", "Se", "Se", "Se", "Zn", "Zn", "Zn", "Zn", "Zn", "Zn", "Se", "Se", "Se", "Se", "Se", "Se", "Zn", "Zn", "Zn", "Zn", "Zn", "Zn", "Se", "Se", "Se", "Se", "Se", "Se", "Zn", "Zn", "Zn", "Zn", "Zn", "Zn", "Se", "Se", "Se", "Se", "Se", "Se", "Zn", "Zn", "Zn", "Zn", "Zn", "Zn", "Se", "Se", "Se", "Se", "Se", "Se", "Zn", "Zn", "Zn", "Zn", "Zn", "Zn", "Se", "Se", "Se", "Se", "Se", "Se", "Zn", "Zn", "Zn", "Zn", "Zn", "Zn", "Se", "Se", "Se", "Se", "Se", "Se", "Zn", "Zn", "Zn", "Zn", "Zn", "Se", "Se", "Se", "Se", "Se", "Se", "Nb", "Nb", "Nb", "Nb", "Nb", "Nb", "Nb", "Nb", "Nb", "Nb", "Nb", "Nb", "B", "B", "B", "B", "B", "B", "B", "B", "B", "B", "B", "B", "B", "B", "B", "B", "B", "B", "B", "B", "B", "B", "B", "B", "Nb", "Nb", "Nb", "Nb", "Nb", "Nb", "Nb", "Nb", "Nb", "Nb", "Nb", "Nb", "B", "B", "B", "B", "B", "B", "B", "B", "B", "B", "B", "B", "B", "B", "B", "B", "B", "B", "B", "B", "B", "B", "B", "B", "Nb", "Nb", "Nb", "Nb", "Nb", "Nb", "Nb", "Nb", "Nb", "Nb", "Nb", "Nb", "B", "B", "B", "B", "B", "B", "B", "B", "B", "B", "B", "B", "B", "B", "B", "B", "B", "B", "B", "B", "B", "B", "B", "B", "Nb", "Nb", "Nb", "Nb", "Nb", "Nb", "Nb", "Nb", "Nb", "Nb", "Nb", "Nb"], "cartesian_positions_angstrom": [[-5.854, 10.104, -15.102], [-5.956, 11.91, -15.088], [-2.617, 6.536, -15.046], [-1.507, 12.749, -15.048], [-5.622, 6.538, -15.062], [-4.613, 14.56, -15.049], [-7.29, 9.216, -15.059], [-4.186, 7.433, -15.055], [-4.493, 12.785, -15.041], [-2.848, 10.117, -15.023], [0.495, 4.762, -15.019], [-0.837, 2.097, -15.02], [-2.963, 11.882, -15.026], [-4.335, 9.198, -15.028], [-2.522, 4.746, -15.0], [-7.136, 7.453, -15.023], [0.387, 6.528, -14.995], [-0.949, 3.87, -14.996], [-1.177, 7.44, -14.987], [1.849, 7.432, -14.985], [0.036, 11.872, -14.981], [-1.294, 9.209, -14.976], [1.721, 9.204, -14.967], [0.154, 10.113, -14.956], [-4.466, 10.961, -13.525], [0.683, 2.95, -13.501], [-4.1, 5.684, -13.465], [-3.037, 13.694, -13.456], [-2.829, 8.347, -13.439], [3.382, 8.302, -13.415], [1.971, 5.648, -13.406], [-1.115, 5.664, -13.378], [0.28, 8.298, -13.368], [-2.344, 2.939, -13.33], [-1.423, 11.004, -13.271], [-5.786, 8.464, -12.882], [-1.542, 12.945, -11.528], [-2.858, 6.761, -11.498], [-4.418, 14.556, -11.5], [-3.25, 10.076, -11.5], [-0.473, 1.997, -11.457], [0.415, 6.437, -11.458], [0.143, 9.966, -11.399], [-1.837, 4.492, -10.972], [2.072, 5.978, -9.474], [1.922, 9.922, -9.481], [-2.181, 9.988, -9.065], [-5.977, 8.0, -8.758], [-5.971, 11.829, -8.655], [-2.022, 4.09, -8.571], [-1.964, 7.792, -8.455], [-2.103, 12.198, -8.456], [2.026, 7.979, -8.219], [-4.158, 7.988, -7.247], [0.14, 3.981, -7.165], [-7.668, 8.019, -7.137], [-4.087, 12.014, -7.033], [-0.153, 12.094, -7.06], [-0.118, 8.008, -6.94], [0.005, 2.009, -5.689], [-0.002, 5.943, -5.654], [0.008, 10.069, -5.654], [-4.004, 6.049, -5.659], [-4.018, 9.972, -5.667], [-4.011, 14.052, -5.653], [-6.011, 6.011, -4.25], [-6.011, 10.018, -4.25], [2.004, 6.011, -4.25], [-2.004, 2.004, -4.25], [-2.004, 6.011, -4.25], [-2.004, 10.018, -4.25], [-6.011, 8.014, -2.834], [-6.011, 12.022, -2.834], [2.004, 8.014, -2.834], [-2.004, 4.007, -2.834], [-2.004, 8.014, -2.834], [-2.004, 12.022, -2.834], [-4.007, 4.007, -1.417], [-4.007, 8.014, -1.417], [-4.007, 12.022, -1.417], [-8.014, 8.014, -1.417], [0.0, 4.007, -1.417], [0.0, 8.014, -1.417], [-4.007, 6.011, 0.0], [-4.007, 10.018, 0.0], [-4.007, 14.025, 0.0], [0.0, 2.004, 0.0], [0.0, 6.011, 0.0], [0.0, 10.018, 0.0], [-2.004, 2.004, 1.417], [-2.004, 6.011, 1.417], [-2.004, 10.018, 1.417], [-6.011, 6.011, 1.417], [-6.011, 10.018, 1.417], [2.004, 6.011, 1.417], [-2.004, 4.007, 2.834], [-2.004, 8.014, 2.834], [-2.004, 12.022, 2.834], [-6.011, 8.014, 2.834], [-6.011, 12.022, 2.834], [2.004, 8.014, 2.834], [-8.014, 8.014, 4.25], [0.0, 4.007, 4.25], [0.0, 8.014, 4.25], [-4.007, 4.007, 4.25], [-4.007, 8.014, 4.25], [-4.007, 12.022, 4.25], [0.015, 2.0, 5.656], [-0.035, 5.996, 5.673], [0.033, 10.045, 5.663], [-3.96, 5.995, 5.677], [-4.011, 10.039, 5.698], [-4.014, 14.006, 5.684], [-5.979, 6.078, 7.043], [1.966, 5.82, 7.051], [-1.955, 2.159, 7.083], [-1.953, 9.94, 7.045], [-6.04, 9.941, 7.138], [-1.976, 6.023, 7.212], [1.922, 8.02, 8.292], [-2.185, 8.073, 8.51], [-5.859, 7.937, 8.549], [1.737, 3.915, 8.593], [-1.901, 12.113, 8.595], [-2.117, 4.011, 8.606], [-4.03, 15.922, 9.401], [-4.099, 11.672, 9.247], [-0.105, 8.185, 9.536], [-1.474, 3.865, 10.903], [-1.656, 12.678, 10.979], [-4.673, 14.193, 11.261], [0.078, 6.349, 11.253], [-0.035, 10.063, 11.256], [-3.496, 10.022, 11.271], [-3.23, 6.396, 11.29], [0.6, 1.376, 11.329], [-1.756, 10.864, 13.148], [3.017, 8.184, 13.156], [-0.057, 8.209, 13.175], [-1.453, 5.541, 13.166], [1.607, 5.551, 13.173], [-3.15, 8.204, 13.182], [-6.102, 8.245, 13.3], [-2.742, 2.873, 13.291], [-4.765, 10.9, 13.304], [0.219, 2.901, 13.306], [-3.368, 13.544, 13.314], [-4.466, 5.548, 13.323], [1.369, 9.093, 14.784], [-1.649, 9.094, 14.791], [1.484, 7.321, 14.787], [-1.525, 7.328, 14.793], [0.028, 6.429, 14.801], [3.031, 6.438, 14.816], [-3.192, 10.0, 14.824], [-0.204, 9.99, 14.822], [0.355, 1.096, 14.83], [-3.525, 15.341, 14.838], [-1.2, 1.986, 14.83], [-4.646, 9.109, 14.842], [-0.308, 11.757, 14.839], [0.137, 4.684, 14.839], [-6.206, 10.012, 14.851], [-2.967, 6.43, 14.841], [-4.864, 12.673, 14.851], [1.688, 3.789, 14.848], [-4.519, 7.322, 14.849], [-2.874, 4.655, 14.848], [-3.318, 11.764, 14.86], [-1.31, 3.788, 14.856], [-5.974, 6.435, 14.872], [-1.861, 12.628, 14.878], [-4.754, 10.888, 16.526], [-3.077, 8.218, 16.499], [-1.413, 5.554, 16.507], [0.246, 2.881, 16.494], [-6.094, 8.223, 16.523], [-4.415, 5.538, 16.516], [-2.758, 2.867, 16.497], [2.919, 8.215, 16.49], [-3.425, 13.56, 16.509], [-1.751, 10.872, 16.518], [-0.08, 8.211, 16.476], [1.585, 5.558, 16.503], [-3.192, 9.995, 18.241], [-1.519, 7.33, 18.236], [0.144, 4.658, 18.238], [-6.204, 10.0, 18.238], [-4.527, 7.327, 18.235], [-2.858, 4.654, 18.238], [-1.193, 1.984, 18.233], [-3.531, 15.344, 18.235], [-1.858, 12.669, 18.24], [-0.186, 9.993, 18.238], [1.48, 7.332, 18.234], [-4.866, 12.673, 18.24], [-3.314, 11.775, 18.243], [-1.64, 9.098, 18.24], [0.027, 6.436, 18.238], [1.692, 3.763, 18.235], [-4.648, 9.102, 18.237], [-2.976, 6.434, 18.24], [-1.311, 3.76, 18.235], [0.354, 1.09, 18.231], [-5.985, 6.433, 18.239], [-0.306, 11.771, 18.243], [1.359, 9.101, 18.232], [3.028, 6.436, 18.236], [-4.758, 10.887, 19.952], [-3.09, 8.217, 19.959], [-1.416, 5.544, 19.956], [0.255, 2.871, 19.957], [-6.093, 8.217, 19.95], [-4.424, 5.547, 19.954], [-2.75, 2.873, 19.96], [2.928, 8.216, 19.958], [-3.421, 13.561, 19.957], [-1.753, 10.888, 19.956], [-0.079, 8.216, 19.975], [1.592, 5.544, 19.956], [-3.203, 10.001, 21.676], [-1.532, 7.324, 21.668], [0.152, 4.651, 21.67], [-6.195, 9.994, 21.684], [-4.536, 7.331, 21.677], [-2.861, 4.657, 21.668], [-1.181, 1.982, 21.672], [-3.523, 15.343, 21.685], [-1.863, 12.674, 21.672], [-0.191, 10.004, 21.668], [1.491, 7.322, 21.674], [-4.861, 12.667, 21.679], [-3.32, 11.776, 21.679], [-1.652, 9.107, 21.672], [0.031, 6.424, 21.667], [1.701, 3.755, 21.675], [-4.655, 9.102, 21.684], [-2.985, 6.433, 21.672], [-1.304, 3.76, 21.668], [0.367, 1.084, 21.678], [-5.989, 6.436, 21.683], [-0.311, 11.78, 21.671], [1.373, 9.105, 21.668], [3.037, 6.429, 21.678], [-4.764, 10.882, 23.432], [-3.09, 8.218, 23.404], [-1.411, 5.547, 23.384], [0.263, 2.864, 23.4], [-6.09, 8.218, 23.438], [-4.426, 5.556, 23.401], [-2.743, 2.872, 23.38], [2.93, 8.222, 23.406], [-3.419, 13.556, 23.421], [-1.762, 10.894, 23.387], [-0.08, 8.214, 23.339], [1.593, 5.532, 23.399]]}, "structure_relaxed_in_r2scan": {"lattice_angstrom": [[4.007, 8.015, 0.0], [-8.015, 8.015, 0.0], [5.657, -0.111, 40.06]], "species": ["B", "B", "B", "B", "B", "B", "B", "B", "B", "B", "B", "B", "B", "B", "B", "B", "B", "B", "B", "B", "B", "B", "B", "B", "Nb", "Nb", "Nb", "Nb", "Nb", "Nb", "Nb", "Nb", "Nb", "Nb", "Nb", "Zn", "Se", "Se", "Se", "Se", "Se", "Se", "Se", "Zn", "Zn", "Zn", "Zn", "Se", "Se", "Se", "Se", "Se", "Se", "Zn", "Zn", "Zn", "Zn", "Zn", "Zn", "Se", "Se", "Se", "Se", "Se", "Se", "Zn", "Zn", "Zn", "Zn", "Zn", "Zn", "Se", "Se", "Se", "Se", "Se", "Se", "Zn", "Zn", "Zn", "Zn", "Zn", "Zn", "Se", "Se", "Se", "Se", "Se", "Se", "Zn", "Zn", "Zn", "Zn", "Zn", "Zn", "Se", "Se", "Se", "Se", "Se", "Se", "Zn", "Zn", "Zn", "Zn", "Zn", "Zn", "Se", "Se", "Se", "Se", "Se", "Se", "Zn", "Zn", "Zn", "Zn", "Zn", "Zn", "Se", "Se", "Se", "Se", "Se", "Se", "Zn", "Zn", "Zn", "Zn", "Zn", "Se", "Se", "Se", "Se", "Se", "Se", "Nb", "Nb", "Nb", "Nb", "Nb", "Nb", "Nb", "Nb", "Nb", "Nb", "Nb", "Nb", "B", "B", "B", "B", "B", "B", "B", "B", "B", "B", "B", "B", "B", "B", "B", "B", "B", "B", "B", "B", "B", "B", "B", "B", "Nb", "Nb", "Nb", "Nb", "Nb", "Nb", "Nb", "Nb", "Nb", "Nb", "Nb", "Nb", "B", "B", "B", "B", "B", "B", "B", "B", "B", "B", "B", "B", "B", "B", "B", "B", "B", "B", "B", "B", "B", "B", "B", "B", "Nb", "Nb", "Nb", "Nb", "Nb", "Nb", "Nb", "Nb", "Nb", "Nb", "Nb", "Nb", "B", "B", "B", "B", "B", "B", "B", "B", "B", "B", "B", "B", "B", "B", "B", "B", "B", "B", "B", "B", "B", "B", "B", "B", "Nb", "Nb", "Nb", "Nb", "Nb", "Nb", "Nb", "Nb", "Nb", "Nb", "Nb", "Nb"], "cartesian_positions_angstrom": [[-5.86, 10.102, -15.1], [-5.966, 11.92, -15.093], [-2.622, 6.539, -15.092], [-1.514, 12.753, -15.092], [-5.627, 6.547, -15.079], [-4.628, 14.568, -15.086], [-7.297, 9.217, -15.06], [-4.189, 7.435, -15.071], [-4.511, 12.792, -15.055], [-2.848, 10.123, -15.049], [0.491, 4.765, -15.032], [-0.847, 2.099, -15.057], [-2.97, 11.887, -15.052], [-4.334, 9.206, -15.049], [-2.522, 4.746, -15.03], [-7.156, 7.458, -15.041], [0.377, 6.531, -15.029], [-0.956, 3.876, -15.012], [-1.179, 7.438, -15.004], [1.837, 7.437, -15.01], [0.034, 11.87, -15.017], [-1.294, 9.214, -14.996], [1.716, 9.21, -14.983], [0.151, 10.113, -14.994], [-4.467, 10.951, -13.554], [0.67, 2.93, -13.528], [-4.11, 5.688, -13.519], [-3.035, 13.72, -13.502], [-2.846, 8.346, -13.478], [3.385, 8.298, -13.439], [1.947, 5.702, -13.422], [-1.132, 5.691, -13.392], [0.28, 8.305, -13.405], [-2.356, 2.929, -13.356], [-1.413, 11.004, -13.28], [-5.794, 8.46, -12.775], [-1.542, 12.944, -11.562], [-2.846, 6.735, -11.522], [-4.44, 14.514, -11.517], [-3.249, 10.086, -11.509], [-0.47, 2.027, -11.458], [0.407, 6.415, -11.462], [0.15, 9.982, -11.415], [-1.853, 4.44, -11.0], [2.057, 5.946, -9.451], [1.934, 9.926, -9.425], [-2.18, 10.017, -9.02], [-5.972, 8.01, -8.745], [-5.971, 11.79, -8.646], [-2.019, 4.12, -8.592], [-1.971, 7.81, -8.468], [-2.096, 12.232, -8.447], [2.026, 7.956, -8.212], [-4.148, 7.998, -7.226], [0.149, 3.98, -7.152], [-7.667, 8.015, -7.113], [-4.096, 12.012, -7.029], [-0.149, 12.097, -7.047], [-0.134, 8.006, -6.933], [0.006, 2.009, -5.687], [-0.002, 5.943, -5.654], [0.009, 10.07, -5.658], [-4.003, 6.056, -5.656], [-4.016, 9.976, -5.665], [-4.009, 14.045, -5.651], [-6.011, 6.011, -4.25], [-6.011, 10.018, -4.25], [2.004, 6.011, -4.25], [-2.004, 2.004, -4.25], [-2.004, 6.011, -4.25], [-2.004, 10.018, -4.25], [-6.011, 8.014, -2.834], [-6.011, 12.022, -2.834], [2.004, 8.014, -2.834], [-2.004, 4.007, -2.834], [-2.004, 8.014, -2.834], [-2.004, 12.022, -2.834], [-4.007, 4.007, -1.417], [-4.007, 8.014, -1.417], [-4.007, 12.022, -1.417], [-8.014, 8.014, -1.417], [0.0, 4.007, -1.417], [0.0, 8.014, -1.417], [-4.007, 6.011, 0.0], [-4.007, 10.018, 0.0], [-4.007, 14.025, 0.0], [0.0, 2.004, 0.0], [0.0, 6.011, 0.0], [0.0, 10.018, 0.0], [-2.004, 2.004, 1.417], [-2.004, 6.011, 1.417], [-2.004, 10.018, 1.417], [-6.011, 6.011, 1.417], [-6.011, 10.018, 1.417], [2.004, 6.011, 1.417], [-2.004, 4.007, 2.834], [-2.004, 8.014, 2.834], [-2.004, 12.022, 2.834], [-6.011, 8.014, 2.834], [-6.011, 12.022, 2.834], [2.004, 8.014, 2.834], [-8.014, 8.014, 4.25], [0.0, 4.007, 4.25], [0.0, 8.014, 4.25], [-4.007, 4.007, 4.25], [-4.007, 8.014, 4.25], [-4.007, 12.022, 4.25], [0.012, 2.0, 5.649], [-0.043, 5.999, 5.663], [0.035, 10.044, 5.66], [-3.952, 5.997, 5.675], [-4.002, 10.038, 5.695], [-4.001, 14.006, 5.68], [-5.966, 6.078, 7.041], [1.965, 5.808, 7.016], [-1.958, 2.153, 7.082], [-1.946, 9.901, 7.03], [-6.041, 9.946, 7.115], [-1.974, 6.02, 7.217], [1.946, 8.004, 8.283], [-2.168, 8.064, 8.532], [-5.819, 7.954, 8.531], [1.712, 3.924, 8.565], [-1.864, 12.129, 8.632], [-2.116, 4.0, 8.616], [-3.989, 15.941, 9.359], [-4.097, 11.75, 9.092], [-0.07, 8.16, 9.543], [-1.523, 3.825, 10.922], [-1.691, 12.76, 11.018], [-4.677, 14.165, 11.273], [0.082, 6.307, 11.271], [-0.01, 10.049, 11.26], [-3.524, 10.046, 11.303], [-3.263, 6.418, 11.312], [0.591, 1.362, 11.336], [-1.732, 10.841, 13.164], [2.997, 8.185, 13.205], [-0.059, 8.204, 13.218], [-1.464, 5.572, 13.183], [1.611, 5.568, 13.22], [-3.144, 8.218, 13.242], [-6.115, 8.236, 13.327], [-2.767, 2.874, 13.337], [-4.763, 10.882, 13.344], [0.245, 2.879, 13.333], [-3.382, 13.555, 13.348], [-4.458, 5.542, 13.358], [1.359, 9.097, 14.818], [-1.645, 9.094, 14.824], [1.468, 7.324, 14.825], [-1.528, 7.324, 14.825], [0.017, 6.426, 14.845], [3.023, 6.438, 14.868], [-3.192, 10.003, 14.872], [-0.208, 9.988, 14.877], [0.349, 1.094, 14.872], [-3.535, 15.338, 14.871], [-1.208, 1.989, 14.86], [-4.645, 9.103, 14.874], [-0.312, 11.754, 14.872], [0.131, 4.677, 14.854], [-6.214, 10.008, 14.891], [-2.967, 6.426, 14.884], [-4.872, 12.676, 14.888], [1.676, 3.793, 14.877], [-4.522, 7.316, 14.874], [-2.875, 4.654, 14.875], [-3.312, 11.766, 14.877], [-1.307, 3.785, 14.867], [-5.972, 6.429, 14.91], [-1.867, 12.631, 14.902], [-4.77, 10.889, 16.575], [-3.079, 8.21, 16.547], [-1.422, 5.55, 16.598], [0.237, 2.876, 16.575], [-6.096, 8.215, 16.567], [-4.416, 5.528, 16.592], [-2.767, 2.872, 16.578], [2.911, 8.225, 16.548], [-3.428, 13.556, 16.581], [-1.772, 10.883, 16.605], [-0.082, 8.204, 16.526], [1.582, 5.554, 16.583], [-3.205, 9.99, 18.255], [-1.525, 7.329, 18.237], [0.142, 4.653, 18.243], [-6.209, 9.997, 18.263], [-4.534, 7.324, 18.245], [-2.865, 4.652, 18.243], [-1.198, 1.98, 18.26], [-3.534, 15.339, 18.245], [-1.868, 12.669, 18.253], [-0.193, 9.986, 18.247], [1.476, 7.325, 18.242], [-4.873, 12.67, 18.252], [-3.326, 11.775, 18.256], [-1.648, 9.096, 18.244], [0.021, 6.441, 18.248], [1.688, 3.76, 18.249], [-4.657, 9.103, 18.249], [-2.982, 6.436, 18.257], [-1.313, 3.758, 18.246], [0.352, 1.093, 18.242], [-5.988, 6.432, 18.259], [-0.308, 11.771, 18.244], [1.351, 9.101, 18.237], [3.025, 6.436, 18.245], [-4.767, 10.886, 19.962], [-3.099, 8.22, 19.937], [-1.416, 5.539, 19.916], [0.251, 2.863, 19.96], [-6.099, 8.206, 19.932], [-4.423, 5.542, 19.948], [-2.762, 2.881, 19.912], [2.921, 8.211, 19.928], [-3.42, 13.551, 19.961], [-1.761, 10.884, 19.919], [-0.088, 8.213, 19.967], [1.588, 5.54, 19.937], [-3.206, 9.997, 21.624], [-1.532, 7.321, 21.628], [0.141, 4.648, 21.629], [-6.204, 9.987, 21.647], [-4.538, 7.33, 21.636], [-2.863, 4.655, 21.632], [-1.197, 1.979, 21.632], [-3.532, 15.342, 21.652], [-1.865, 12.666, 21.628], [-0.196, 10.003, 21.617], [1.485, 7.32, 21.631], [-4.869, 12.665, 21.645], [-3.321, 11.772, 21.643], [-1.657, 9.109, 21.633], [0.022, 6.427, 21.63], [1.694, 3.755, 21.636], [-4.66, 9.101, 21.642], [-2.986, 6.437, 21.629], [-1.318, 3.764, 21.634], [0.356, 1.083, 21.632], [-5.988, 6.437, 21.637], [-0.314, 11.778, 21.634], [1.36, 9.108, 21.629], [3.032, 6.432, 21.629], [-4.768, 10.882, 23.329], [-3.104, 8.226, 23.322], [-1.418, 5.541, 23.297], [0.24, 2.864, 23.282], [-6.091, 8.209, 23.35], [-4.431, 5.552, 23.279], [-2.75, 2.868, 23.287], [2.934, 8.214, 23.327], [-3.422, 13.551, 23.302], [-1.774, 10.894, 23.288], [-0.095, 8.215, 23.297], [1.597, 5.523, 23.291]]}}], "notes_on_the_results": {"notes": ["in cells 1 and 2 the two interfaces together are rich in the semiconductor's anions, as the search could choose among a face's endings and add atoms; a real contact with fewer to draw on could have another barrier", "the search could add or remove atoms at the chemical potentials given, as if from a reservoir, and the interface energy includes what that gained; had the two crystals been their only source, with pure elements left over, the same cells would give 2.84 J/m², or less if those elements reacted in turn", "the calculated gap is 0.2 to 0.4 eV narrower than the measured one"]}, "run_times": ["structure search with the learned potential PET-MAD, 8 runs (155 to 264 atoms): 614 to 1,156 s each on 16 vCPUs (AMD EPYC, Intel Xeon).", "r²SCAN relaxation in our DFT code (205 atoms): 278 s on 16 vCPUs (AMD EPYC).", "r²SCAN single point in our DFT code (205 atoms): 639 s on 60 vCPUs (Intel Xeon).", "r²SCAN relaxation in our DFT code (256 atoms): 457 s on 60 vCPUs (AMD EPYC).", "r²SCAN single point in our DFT code (256 atoms): 609 s on 60 vCPUs (AMD EPYC)."]}